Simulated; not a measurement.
{"formula": "Sr2Ag2Sn3", "space_group": "C2/m", "property": "Mössbauer parameters", "of": {"nucleus": "119Sn"}, "method": {"name": "r²SCAN", "program": "dft", "known_error": "In our tests its isomer shifts missed 27 measured ones by 0.12 mm/s on average, and its splittings were typically a quarter off, and too large for tin(II)."}, "notes": ["The parameters are for atoms at rest. Velocities are for the γ ray of 23.87 keV. The splitting has the sign of eQVzz, for the excited level's tabulated quadrupole moment Q of −132 mb (Stone, IAEA, INDC(NDS)-0833, 2021). A site's number counts its element's sites in the structure's order.", "The isomer shift is against CaSnO₃ or SnO₂, from the density at the nucleus by a straight line that is fitted to the measured shifts of 27 sites. How well it ranks similar crystals hasn't been tested.", "Spin–orbit coupling is left out, which can move the gradients at and beside Sn. In our tests it moved some heavy elements' by next to nothing, and Bi's in Bi₂Se₃ by over half.", "Where the asymmetry is near 1, the signs and Vzz's axis say little."], "values": {"sites": {"Sn1": {"isomer_shift_mm_per_s": 2.24, "quadrupole_splitting_mm_per_s": 1.84, "Vzz_1e21_V_per_m2": -19.9, "asymmetry": 0.87, "Vzz_axis": "at 77° to its shortest bond (to Ag)"}, "Sn2": {"isomer_shift_mm_per_s": 2.19, "quadrupole_splitting_mm_per_s": -0.84, "Vzz_1e21_V_per_m2": 9.64, "asymmetry": 0.59, "Vzz_axis": "along a"}}, "mean_isomer_shift_mm_per_s": 2.21}, "structure": {"cell": {"a": 11.549, "b": 4.684, "c": 7.717, "beta": 113.19}, "sites": [["Sr", "4i", 0.3506, 0, 0.2166], ["Ag", "4i", 0.3552, 0, 0.7457], ["Sn", "2a", 0, 0, 0], ["Sn", "4i", 0.1089, 0, 0.4445]], "relaxed_in": "r²SCAN", "starting_structure": "a calculated one from the Alexandria database"}, "ground_state": {"method": "r²SCAN", "program": "dft", "energy_above_hull_meV_per_atom": 122, "magnetic_order": "none"}, "notes_on_the_results": {"notes": ["By Löwdin's projections, Sn1's valence shell holds 1.50 s and 2.97 p electrons, of which the p orbital along the axis of Vzz holds 1.18 electrons, and the two across it 0.89 each on average; Sn2's valence shell holds 1.46 s and 2.89 p electrons, of which the p orbital along the axis of Vzz holds 0.84 electrons, and the two across it 1.02 each on average. These counts move charge from anions to cations, so they compare only between sites with like neighbours, and to about 0.03 electron. In our tests such counts followed large changes of a gradient, but not always those of about 10%. In a few test crystals an s electron was worth about +3.6 mm/s of shift, and a p electron −0.4.", "The remaining notes are on the crystal's structure and ground state.", "Another structure of this formula, one from Alexandria in space group Cmcm, lies 113 meV per atom below the crystal."]}, "run_times": {"this_property": ["r²SCAN single point with electric field gradients, 2 runs (7 atoms): 22 s (972 k-points) and 37 s (2,112 k-points) on 16 vCPUs (Intel Xeon).", "r²SCAN single point (7 atoms, 525 k-points): 23 s on 16 vCPUs (Intel Xeon).", "Together these used 22 vCPU-minutes."]}}